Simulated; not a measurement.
{"formula": "Sr2CrNbO6", "space_group": "Fm-3m", "property": "effective masses", "method": {"name": "r²SCAN+U without spin–orbit coupling or phonons, as the bare bands' conductivity masses, averaged over each edge's carriers at 300 K", "program": "The DFT code and BoltzTraP2 26.3.1", "known_error": "We have no test on magnets, whose masses depend strongly on the functional and the U."}, "notes": ["The distance to the next band is the least at one k-point, among the states within 0.1 eV of the edge.", "The masses are averaged over magnetic domains.", "The moments are held in their order, which a real crystal may have lost at 300 K. Another order, even of nearly the same energy, can halve or double a heavy mass.", "These masses can depend strongly on the U, and with the same U two codes differed by a quarter in one of our tests. Real carriers in such a crystal may hop as small polarons, which are left out.", "The remaining notes are on the crystal's structure and ground state.", "In our tests on oxides, the gap in r²SCAN with a U missed measured ones by 0.5 eV on average, and was about as often too wide as too narrow.", "r²SCAN+U can choose the wrong magnetic order, or give one to a crystal that really has none."], "values": {"electron_mass_mₑ": 0.69, "electron_density_of_states_mass_mₑ": 1.7, "effective_density_of_conduction_states_at_300_K_per_cm3": 5.7e+19, "distance_to_the_next_conduction_band_of_its_spin_eV": 0.47, "hole_mass_mₑ": 2.5, "hole_density_of_states_mass_mₑ": 4.0, "effective_density_of_valence_states_at_300_K_per_cm3": 2e+20, "distance_to_the_next_valence_band_of_its_spin_eV": 0.31}, "structure": {"cell": {"a": 7.889}, "sites": [["Sr", "8c", 0.25, 0.25, 0.25], ["Cr", "4a", 0, 0, 0], ["Nb", "4b", 0.5, 0.5, 0.5], ["O", "24e", 0.2496, 0, 0]], "relaxed_in": "r²SCAN+U (U = 1 eV on Cr)", "starting_structure": "a calculated one from the Materials Project"}, "ground_state": {"method": "r²SCAN+U", "program": "dft", "energy_above_hull_meV_per_atom": 0, "magnetic_order": "antiferromagnetic"}, "notes_on_the_results": {"notes": ["The magnetic cell is twice as large as the crystal's primitive cell. That folds the bands, so the next band can be the same one, brought from another wavevector."]}, "run_times": {"this_property": ["r²SCAN+U single point with band energies, 7 runs (20 atoms, 150 k-points, spin-polarised): from 15 s (bands at 32 k-points) to 40 s (bands at 320 k-points) on 16 vCPUs, summing to 3.1 min.", "BoltzTraP2, band interpolation and Boltzmann transport (20 atoms, 8 bands, 495 irreducible k-points): 13 s on 4 vCPUs (AMD EPYC).", "Together these used 50 vCPU-minutes."]}}